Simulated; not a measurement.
{"material": "amorphous SiO₂/largely crystalline HfO₂ with an oxide layer of 50% Al and 50% Ta", "family": "dipole layers between amorphous silica and largely crystalline hafnia", "design": {"dopant": "Ta", "codopant": "Al", "share": 50}, "added_cations_1e14_per_cm2": {"Al": 3.63, "Ta": 3.63}, "method": "Learned potentials made this structure. NEP89 quenched the two films, and PET-MAD relaxed them, and then, with every mass set to 25 u, melted the middle of the stack at 5000 K, held it at 3200 K for 4.5 ps, cooled it to 1400 K in 9 ps and then to 100 K, and relaxed it. r²SCAN at 500 eV (PAW, Γ point, dipole correction) then relaxed it for up to 12 steps, towards 0.12 eV/Å. Atoms tagged 0 stayed where the potentials put them, and those tagged 2 moved as one body. The undoped stacks' and crystalline oxides' values were calculated beforehand in the DFT code, with the same PAW files. A threshold shift is the vacuum step of a blank, which is the same stack with a layer of HfO₂, less this stack's.", "check_against_measurements": "This method missed its check: for six elements, differences between mean shifts were 0.32 V off, where 0.25 was allowed and predicting no change gives 0.44. That supports a large change's direction, and not its size. The other quantities are unchecked. Measured with Al alone, in other stacks: +40 mV for each 10¹⁴/cm² (Suarez-Segovia et al., IEEE Electron Device Letters), and +0.12 V for 0.56 nm of its oxide (Zheng et al., IEEE Transactions on Electron Devices, 2022).", "limits": "There is no silicon channel, gate metal or fixed charge, and the layer was put at the interface by hand. The potentials have no explicit long-range electrostatics. PET-MAD's energies favour large dipoles more than r²SCAN's do, so it probably exaggerates differences between layers. The slab's free faces can set its gap. The melt's height is fixed by an assumed volume for each oxide, which the added thickness mostly repeats.", "note": "This is one small glass. Its step scatters from glass to glass by 0.6 to 1.2 V, depending on the layer, so only the mean of many is a prediction. A state's shares are as the DFT code divides it among the atoms, and another division would give other shares.", "zero_of_the_shifts": "The blank only adds HfO₂ to HfO₂, which should shift nothing, yet its vacuum step lies 0.26 ± 0.05 V from that of the stack with no layer, for an unknown cause. So the zero of these shifts is unsure by about that much, and those from the blank were mostly more negative than the measured ones.", "threshold_shift_of_all_cells_V": {"mean": 0.101, "standard_error": 0.066, "cells": 125, "mean_from_the_stack_with_no_layer": 0.368}, "r2SCAN": {"vacuum_step_hafnia_less_silica_eV": -0.799, "slab_gap_eV": 3.632, "highest_filled_state_shares": {"O": 0.95, "Si": 0.0, "Hf": 0.05, "Ta": 0.0, "Al": 0.0}, "lowest_empty_state_shares": {"O": 0.4, "Si": 0.02, "Hf": 0.03, "Ta": 0.55, "Al": 0.0}, "threshold_shift_V": -0.571, "largest_force_left_eV_per_angstrom": 0.095, "dopants": {"Al": {"effective_coordination_number": 5.08, "oxygen_bond_angstrom": 1.875, "share_of_its_oxygens_on_Si": 0.3, "share_of_its_oxygens_on_Hf": 0.65}, "Ta": {"effective_coordination_number": 4.88, "oxygen_bond_angstrom": 1.925, "share_of_its_oxygens_on_Si": 0.33, "share_of_its_oxygens_on_Hf": 0.5}}, "Si_O_Si_bridges": 39, "oxygens_on_one_Si": 17, "O_O_bonds": 0}, "structure_from_the_learned_potentials": {"cell_angstrom": [10.5, 10.5, 29.0], "elements": "O O Si O O O O Si Si O O Si O O O Si O O Si Si Si O O Si O O O Si O O Si Si O O O O O Si Si O O O Si Si O O Si O O Si O O O O O O O O O Si O Si Si O O O O Si Si O O Si Hf O O O Hf Hf O O O Hf O Hf O Hf Hf O O Hf Hf O O O O Hf O O O O Hf Hf O Hf Hf O O O O O O O O O Hf Hf Hf Hf O O O O O Hf O O Hf O O O O Hf O O O Hf Hf O O O Hf O O O O O O Ta O O O O O Al O O Al O O Ta Ta Ta O Al O O O Al", "tags": "100010111010110001101101111100110011101101010001000101011110010100001000112212121111212222222122211212122112112211121222122111111112122211221221111111111111111111111111", "positions_angstrom": [[8.369, 9.213, 14.165], [0.514, 7.755, 7.974], [7.578, 5.099, 6.012], [5.448, 2.96, 7.366], [3.346, 10.318, 10.899], [6.96, 9.418, 5.795], [10.071, 9.397, 10.386], [1.22, 1.117, 14.057], [2.707, 0.421, 9.567], [1.35, 4.02, 5.428], [9.206, 7.655, 12.162], [0.034, 3.964, 6.412], [1.21, 1.026, 9.944], [5.481, 6.837, 15.492], [3.249, 5.728, 5.658], [6.077, 6.374, 8.266], [7.47, 6.648, 5.438], [9.939, 6.62, 9.81], [10.166, 0.506, 10.062], [3.808, 7.034, 6.422], [5.287, 3.642, 11.24], [6.746, 2.808, 11.224], [5.039, 7.69, 5.593], [7.681, 1.512, 11.531], [1.266, 7.567, 11.385], [9.238, 1.436, 11.073], [4.215, 3.008, 12.225], [5.368, 6.622, 11.21], [6.71, 7.757, 7.699], [0.316, 5.029, 7.604], [6.283, 10.154, 9.478], [6.812, 5.984, 15.213], [4.504, 6.445, 7.796], [2.979, 3.756, 7.499], [6.992, 0.249, 10.733], [5.223, 9.091, 9.759], [0.055, 0.058, 13.524], [4.164, 3.02, 8.323], [10.219, 7.829, 10.916], [10.266, 7.354, 14.615], [4.05, 3.232, 5.175], [1.939, 5.948, 9.405], [5.555, 2.891, 5.76], [8.968, 7.713, 13.768], [9.461, 0.794, 8.606], [3.743, 1.508, 8.732], [9.966, 0.881, 7.077], [7.773, 6.702, 14.182], [0.534, 10.145, 6.764], [2.902, 4.169, 5.908], [2.411, 9.718, 8.504], [6.212, 6.388, 9.84], [6.595, 4.036, 5.248], [5.505, 5.149, 11.862], [0.008, 2.388, 6.8], [7.562, 1.111, 13.108], [6.688, 4.397, 14.763], [2.362, 5.128, 11.92], [3.784, 7.093, 10.906], [0.559, 6.25, 8.615], [9.084, 4.483, 5.847], [3.981, 6.271, 15.793], [1.488, 8.949, 7.418], [4.7, 3.748, 9.698], [8.576, 0.774, 6.266], [6.12, 1.372, 5.585], [6.996, 5.216, 7.548], [7.029, 0.372, 6.521], [2.309, 6.384, 10.941], [2.605, 8.134, 6.532], [6.599, 0.377, 8.145], [6.583, 7.89, 6.075], [2.899, 9.707, 16.327], [5.768, 7.175, 19.214], [6.541, 5.532, 23.817], [1.622, 0.284, 22.01], [4.115, 3.508, 19.712], [2.733, 9.031, 22.292], [1.203, 4.93, 14.374], [9.399, 3.782, 21.812], [3.171, 3.874, 17.976], [4.07, 2.955, 16.352], [8.259, 3.521, 18.044], [0.133, 8.672, 17.563], [4.099, 2.034, 23.781], [2.734, 3.828, 13.362], [0.147, 0.28, 23.398], [4.152, 0.284, 21.817], [9.348, 2.033, 23.772], [2.736, 2.034, 22.301], [7.983, 5.531, 22.289], [9.346, 5.536, 23.768], [6.543, 9.027, 23.817], [7.391, 0.683, 18.296], [1.29, 2.032, 23.825], [5.398, 0.278, 23.402], [4.15, 3.781, 21.817], [7.982, 9.057, 20.253], [10.496, 9.431, 19.495], [6.868, 3.779, 22.01], [3.823, 7.534, 19.314], [5.396, 7.279, 23.395], [1.47, 7.277, 18.816], [5.397, 3.78, 23.402], [7.985, 2.031, 22.294], [8.509, 5.522, 20.119], [6.021, 4.278, 19.268], [1.619, 3.782, 22.011], [3.192, 5.555, 19.939], [1.608, 10.301, 17.719], [9.397, 7.28, 21.805], [6.869, 0.28, 22.007], [3.987, 4.716, 15.27], [4.286, 9.122, 17.909], [8.795, 0.194, 19.711], [0.144, 3.782, 23.4], [7.111, 5.897, 18.729], [2.733, 5.533, 22.295], [1.289, 5.534, 23.819], [9.401, 0.285, 21.81], [2.298, 2.835, 15.4], [4.147, 7.279, 21.811], [6.542, 2.028, 23.821], [5.469, 0.251, 17.809], [8.072, 2.189, 20.188], [6.041, 2.772, 17.061], [1.684, 0.321, 19.655], [2.716, 2.02, 20.168], [4.92, 2.104, 14.625], [2.817, 9.158, 20.188], [9.331, 4.023, 15.488], [0.144, 7.281, 23.392], [7.856, 1.64, 15.462], [1.616, 7.282, 22.0], [4.099, 9.029, 23.767], [7.983, 9.03, 22.287], [9.822, 3.427, 19.447], [3.803, 1.047, 17.019], [6.867, 7.281, 22.0], [1.291, 9.028, 23.817], [10.211, 6.868, 19.898], [9.348, 9.032, 23.762], [4.098, 5.534, 23.772], [1.498, 8.25, 16.245], [5.737, 7.912, 12.061], [0.104, 1.771, 15.152], [7.374, 5.618, 16.73], [7.662, 3.449, 16.093], [1.645, 2.222, 12.981], [5.244, 1.81, 19.27], [1.167, 5.52, 16.724], [9.564, 9.994, 16.471], [5.798, 10.229, 15.827], [2.05, 5.504, 18.332], [3.607, 6.44, 17.414], [2.37, 0.186, 14.717], [4.575, 9.193, 11.516], [0.562, 5.055, 19.539], [0.019, 1.534, 19.684], [5.915, 0.658, 14.197], [9.176, 0.297, 14.848], [0.665, 3.744, 15.936], [9.249, 7.293, 18.242], [6.846, 2.579, 18.861], [4.986, 10.219, 12.967], [2.981, 7.054, 14.819], [0.366, 3.215, 17.701], [1.264, 6.625, 15.168]]}, "structure_after_r2SCAN": {"cell_angstrom": [10.5, 10.5, 29.0], "elements": "O O Si O O O O Si Si O O Si O O O Si O O Si Si Si O O Si O O O Si O O Si Si O O O O O Si Si O O O Si Si O O Si O O Si O O O O O O O O O Si O Si Si O O O O Si Si O O Si Hf O O O Hf Hf O O O Hf O Hf O Hf Hf O O Hf Hf O O O O Hf O O O O Hf Hf O Hf Hf O O O O O O O O O Hf Hf Hf Hf O O O O O Hf O O Hf O O O O Hf O O O Hf Hf O O O Hf O O O O O O Ta O O O O O Al O O Al O O Ta Ta Ta O Al O O O Al", "tags": "100010111010110001101101111100110011101101010001000101011110010100001000112212121111212222222122211212122112112211121222122111111112122211221221111111111111111111111111", "positions_angstrom": [[8.305, 9.112, 14.121], [0.514, 7.755, 7.974], [7.578, 5.099, 6.012], [5.448, 2.96, 7.366], [3.357, 10.267, 10.876], [6.96, 9.418, 5.795], [10.128, 9.386, 10.351], [1.202, 0.938, 13.891], [2.723, 0.415, 9.565], [1.35, 4.02, 5.428], [9.196, 7.649, 12.097], [0.034, 3.964, 6.412], [1.231, 1.035, 9.921], [5.43, 6.677, 15.3], [3.249, 5.728, 5.658], [6.077, 6.374, 8.266], [7.47, 6.648, 5.438], [9.948, 6.609, 9.8], [10.199, 0.502, 10.047], [3.808, 7.034, 6.422], [5.312, 3.581, 11.201], [6.758, 2.736, 11.144], [5.039, 7.69, 5.593], [7.722, 1.467, 11.477], [1.277, 7.512, 11.386], [9.288, 1.441, 11.054], [4.227, 2.905, 12.142], [5.381, 6.55, 11.211], [6.71, 7.757, 7.699], [0.316, 5.029, 7.604], [6.332, 10.099, 9.459], [6.769, 5.842, 15.026], [4.504, 6.445, 7.796], [2.979, 3.756, 7.499], [7.109, 0.165, 10.681], [5.254, 9.055, 9.731], [0.024, -0.122, 13.409], [4.164, 3.02, 8.323], [10.247, 7.823, 10.893], [10.201, 7.24, 14.554], [4.05, 3.232, 5.175], [1.955, 5.959, 9.368], [5.555, 2.891, 5.76], [8.919, 7.633, 13.69], [9.461, 0.794, 8.606], [3.743, 1.508, 8.732], [9.966, 0.881, 7.077], [7.736, 6.582, 14.02], [0.534, 10.145, 6.764], [2.902, 4.169, 5.908], [2.411, 9.718, 8.504], [6.22, 6.348, 9.835], [6.595, 4.036, 5.248], [5.527, 5.075, 11.852], [0.008, 2.388, 6.8], [7.593, 1.054, 13.039], [6.665, 4.26, 14.581], [2.373, 5.034, 11.822], [3.8, 7.042, 10.902], [0.559, 6.25, 8.615], [9.084, 4.483, 5.847], [3.933, 6.102, 15.598], [1.488, 8.949, 7.418], [4.712, 3.76, 9.675], [8.576, 0.774, 6.266], [6.12, 1.372, 5.585], [6.996, 5.216, 7.548], [7.029, 0.372, 6.521], [2.321, 6.338, 10.914], [2.605, 8.134, 6.532], [6.599, 0.377, 8.145], [6.583, 7.89, 6.075], [2.926, 9.582, 16.173], [5.733, 6.986, 19.03], [6.524, 5.38, 23.635], [1.605, 0.132, 21.829], [4.1, 3.374, 19.551], [2.716, 8.879, 22.111], [1.147, 4.784, 14.218], [9.382, 3.63, 21.63], [3.13, 3.729, 17.818], [4.035, 2.8, 16.221], [8.23, 3.422, 17.879], [0.168, 8.497, 17.386], [4.082, 1.882, 23.599], [2.707, 3.682, 13.239], [0.129, 0.128, 23.216], [4.135, 0.132, 21.635], [9.33, 1.881, 23.59], [2.719, 1.882, 22.12], [7.966, 5.379, 22.107], [9.329, 5.384, 23.586], [6.525, 8.875, 23.636], [7.37, 0.562, 18.123], [1.273, 1.88, 23.643], [5.38, 0.126, 23.22], [4.132, 3.629, 21.636], [7.963, 8.913, 20.063], [10.491, 9.261, 19.325], [6.851, 3.627, 21.828], [3.789, 7.379, 19.146], [5.379, 7.127, 23.213], [1.46, 7.121, 18.638], [5.38, 3.628, 23.221], [7.968, 1.879, 22.113], [8.489, 5.386, 19.952], [6.006, 4.144, 19.102], [1.602, 3.63, 21.83], [3.165, 5.4, 19.765], [1.614, 10.141, 17.552], [9.379, 7.128, 21.624], [6.852, 0.128, 21.826], [3.957, 4.54, 15.086], [4.263, 8.958, 17.77], [8.791, 0.038, 19.512], [0.127, 3.63, 23.219], [7.112, 5.756, 18.552], [2.716, 5.381, 22.113], [1.272, 5.382, 23.637], [9.384, 0.133, 21.628], [2.278, 2.688, 15.241], [4.13, 7.127, 21.629], [6.524, 1.876, 23.639], [5.45, 0.094, 17.711], [8.057, 2.049, 20.003], [6.012, 2.657, 16.909], [1.667, 0.171, 19.482], [2.707, 1.868, 19.986], [4.918, 1.962, 14.512], [2.795, 9.002, 20.013], [9.302, 3.801, 15.276], [0.127, 7.129, 23.211], [7.816, 1.474, 15.387], [1.599, 7.13, 21.819], [4.082, 8.877, 23.586], [7.966, 8.878, 22.105], [9.802, 3.283, 19.293], [3.788, 0.909, 16.909], [6.85, 7.129, 21.818], [1.274, 8.876, 23.636], [10.187, 6.737, 19.724], [9.331, 8.88, 23.581], [4.08, 5.382, 23.591], [1.55, 8.111, 16.066], [5.751, 7.846, 12.044], [0.111, 1.603, 15.016], [7.345, 5.472, 16.538], [7.626, 3.338, 15.946], [1.619, 2.07, 12.833], [5.236, 1.683, 19.123], [1.125, 5.374, 16.559], [9.553, 9.875, 16.409], [5.716, 10.072, 15.724], [2.017, 5.347, 18.162], [3.573, 6.276, 17.215], [2.374, 0.04, 14.557], [4.576, 9.109, 11.46], [0.536, 4.913, 19.378], [0.007, 1.388, 19.506], [5.956, 0.541, 14.125], [9.168, 0.179, 14.786], [0.634, 3.591, 15.768], [9.245, 7.139, 18.054], [6.826, 2.45, 18.687], [5.04, 10.144, 12.862], [2.935, 6.841, 14.592], [0.323, 3.088, 17.535], [1.226, 6.48, 15.014]]}, "run_times": ["melt and quench of 2 cells with the learned potential PET-MAD, 64 runs (168 atoms): 2,241 to 5,120 s each on 4 vCPUs (AMD EPYC, Intel Xeon).", "r²SCAN relaxation, 128 runs (168 atoms): 85 to 1,260 s each on 16 vCPUs (AMD EPYC, Intel Xeon).", "HSE06 single point, 3 runs (168 atoms): 426 to 1,190 s each on 16 vCPUs (AMD EPYC, Intel Xeon)."]}